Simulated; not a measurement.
{"step": "Al(CH3)3* + RhCl(PF3)2* → Al(CH3)3Cl* + Rh(PF3)2*", "face": "Rh(111)", "about": "Part of a network of reactions for the thermal atomic layer deposition of Rh on itself. The slab was cut from the crystal at rev-vdW-DF2's lattice (a = 3.811 Å), and is 6.6 Å thick, with its lowest 50% of atoms held. In rev-vdW-DF2's tests of this slab with Cl, CO and an adatom, a finer k-mesh than the energies' moved an energy of adsorption by up to 0.01 eV (0.6%), a wider cell (where the site was the same) by 0.04 eV (2.1%), and more held layers by 0.06 eV (3.0%), where the percentages are of those energies' mean size. The clean slab has no moment in rev-vdW-DF2, but r²SCAN+rVV10 has a magnetic state that is 3 meV an atom lower, which isn't used.", "method": "Plane-wave PAW DFT in our DFT code. rev-vdW-DF2 made the structures and vibrations, from starts that learned potentials proposed, and r²SCAN+rVV10, optB88-vdW and RPBE are single points on those structures. optB88-vdW is close kin to rev-vdW-DF2, so their agreement shows little, and RPBE has no dispersion, so it binds large fragments too weakly. A star marks what is adsorbed. Each fragment is alone in its cell on a clean face, where a film that grows is crowded and rough. Energies are electronic, with no zero-point energy unless they say so. The slab is Rh64, with its lowest 32 atoms held, in a cell of 1.01 nm² by 25 Å, with a dipole correction. Its k-mesh is 2×2 shifted for structures and 3×3 shifted for energies, which are extrapolated from a Gaussian smearing of 0.2 eV. Each energy had a search for lower electronic states. rev-vdW-DF2's also tested for a magnet, and the other methods have spin only where it found one. Reactants and products are each at their lowest found, and apart, from runs that aren't among those timed here. For a metal complex that any cycle doses, a whole silane, H2, O2, O3 and N2O, that is only among the forms in which it lands from the gas.", "search": "The learned potential PET-MAD began 36 scans and 80 guesses with the bonds half made, and refined the lowest.", "known_errors": ["Against 9 binding energies of H, O and small molecules on Ru, Rh and Ir, derived from measurements, the mean absolute error was 0.33 eV (29% of the mean size) in rev-vdW-DF2, 0.49 (43%) in r²SCAN+rVV10, 0.33 (29%) in optB88-vdW and 0.29 (25%) in RPBE. In rev-vdW-DF2, all of them were too strong. RPBE's error is mostly that of NH₃ and two alkanes, which it binds too weakly or not at all. In rev-vdW-DF2, 7 differences between them of over 0.2 eV (0.61 on average) were 25% off, and 100% had the right sign. So rev-vdW-DF2 missed our pass mark (0.2 eV and 25%, with differences under 50% off and 85% right in sign). Trends between faces are barely tested. No measured case had a halogen, a precursor or a large ligand, or was on Mo or a compound.", "In all 26 whole reactions that were checked against tabulated enthalpies (of metal halides, carbonyls and RuO₄), all four methods put the way from the gaseous precursor to the film too far uphill, by a mean 1.6 to 1.9 eV a molecule (47% to 57% of the mean size). Their spread doesn't show this error, and how it's shared among the steps is unknown.", "A random 162 steps were searched again on PET-MAD alone, about three times as hard and from another seed. In rev-vdW-DF2 its top was over 0.1 eV lower (about 14% of a typical barrier) in 24, and that much higher in 11. Only 10 of the lower ones were converged saddles that lead to the products, and those were at most 0.5 eV lower.", "As a test of the program alone, VASP made r²SCAN+rVV10 single points on the same structures for 1099 steps of smaller fragments without spin. Its barriers differed from our DFT code's by a mean 0.004 eV (0.6% of their mean size), and by at most 0.03."], "outcome": "Its barrier is unknown, which doesn't show that the step is slow. The search with the potential found no path from these reactants to these products.", "reaction_energy_eV": {"rev-vdW-DF2": 1.27, "r²SCAN+rVV10": 1.58, "optB88-vdW": 1.09, "RPBE": 0.53, "range": "1.05 eV, 94% of their mean size (0.49 eV without RPBE)", "signs": "agree"}, "notes": ["Whatever has over nine atoms other than H is in a wider cell than the rest. Each energy is taken against its own cell's clean slab."], "doubts": ["Some of these results are doubtful; see the notes after them."], "notes_on_the_results": {"doubts": ["Al(CH3)3Cl* has a pose 1.26 eV lower in rev-vdW-DF2 that counts as broken, though its Al–C distance is only 2.71 Å, so its energy depends on where a bond is taken to end."]}, "run_times": ["a search for a fragment's poses with the learned potential PET-MAD (113 atoms): 1,827 s on 16 vCPUs (AMD EPYC).", "a search for a step's saddles with the learned potential PET-MAD (123 atoms): 4,640 s on 16 vCPUs (AMD EPYC)."]}